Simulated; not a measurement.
{"formula": "Ba6IrSe2I3", "space_group": "C2/m", "property": "magnetic ground state among collinear orders", "method": {"name": "r²SCAN+rVV10", "program": "dft", "known_error": "On insulators without a U in our tests, it told rightly whether a magnet has a net moment or is an antiferromagnet in 124 of 135, missed measured ordered moments by 0.4 μB on average, and gave an order to 9 of 22 that really have none. Its competing phases and elements may have used any of our builds. Put on one zero, their energies agreed within 0.13 meV per atom in nine of ten, but about one magnetic run in fifty ended in another state."}, "notes": ["The moments are spins alone, and a site's is that within a sphere whose radius is about 0.4 of its atom's shortest bond.", "A label such as Ba1 counts that element's sites, in the structure's order.", "The values leave out spin–orbit coupling.", "The ground state's band edges weren't searched for again with spin–orbit coupling, so its gap with that may be too wide. The ground state's two gaps alone don't show whether spin–orbit coupling has inverted the bands."], "caution": "Some of these results are doubtful; see the notes after them.", "structure": {"cell": {"a": 8.233, "b": 14.093, "c": 8.651, "beta": 108.5}, "sites": [["Ba", "4i", 0.2464, 0, 0.7903], ["Ba", "8j", 0.2207, 0.1552, 0.2014], ["Ir", "2a", 0, 0, 0], ["Se", "4g", 0, 0.3342, 0], ["I", "2d", 0, 0.5, 0.5], ["I", "4h", 0, 0.174, 0.5]], "relaxed_in": "r²SCAN+rVV10", "starting_structure": "a calculated one from the Alexandria database"}, "values": {"magnetic_order": "antiferromagnetic", "kind_of_order_is_decided_in_this_method": true, "net_moment_μB_per_formula_unit": 0.0, "site_moments_μB": {"Ba1": [0.07, -0.07], "Ba2": [0.07, -0.07, 0.05, -0.05], "Ir": [0.15, -0.15], "I2": [0.01, -0.01]}, "list_of_orders": [{"order": "the ground state's order (spins opposed in half of the Ir–Ir pairs at 8.16 Å and none at 8.66 Å)", "energy_meV_per_magnetic_atom": -9.3}, {"order": "spins opposed in half of the Ir–Ir pairs at 8.16 Å and all at 8.66 Å", "energy_meV_per_magnetic_atom": -5.8}, {"order": "spins opposed in none of the Ir–Ir pairs at 8.16 Å and all at 8.66 Å", "energy_meV_per_magnetic_atom": -2.2}, {"order": "parallel spins", "energy_meV_per_magnetic_atom": 0}, {"order": "spins opposed in all of the Ir–Ir pairs at 8.16 Å and none at 8.66 Å", "energy_meV_per_magnetic_atom": 0.4}]}, "ground_state": {"method": "r²SCAN+rVV10", "program": "dft", "energy_above_hull_meV_per_atom": 0}, "notes_on_the_results": {"notes": ["By their coarse meshes of k-points, the list's energies can be several meV off.", "Spins are opposed in half of the Ir–Ir pairs at 8.16 Å and in all at 8.23 Å. Each spin is spread over several atoms or lies between them. The spin density's absolute value adds up to 2.11 μB per formula unit, and the moments within atomic spheres, without their signs, to 0.55. The state that counts as parallel spins has a net moment of 1.97 μB per formula unit.", "This is the lowest state found from 16 collinear starts. The list's distances and energies, per Ir, are from rougher runs with fewer k-points, on the structure relaxed from parallel spins. With the two compared states relaxed and with the full k-points, this state lies 29 meV per Ir below parallel spins. Most of the moment lies outside the spheres of the atoms that count as magnetic, so these energies aren't couplings between those atoms' spins. The list leaves out the starts that lost their opposed spins, or that were compared only on other k-points, and some higher states. On the structure relaxed from parallel spins, this order lies 7.6 meV per Ir below them with the full k-points, and 8.1 below them with a finer mesh.", "In its magnetic order, a distortion strains the crystal by up to 0.9% and shifts atoms by up to 0.09 Å, which is averaged out in the structure that is given.", "In r²SCAN+rVV10, a gap as narrow as this crystal's is often half the real one, or less."]}}